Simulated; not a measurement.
{"formula": "LaMoO4", "space_group": "C2/c", "property": "a calculation that gave no result", "of": {"calculation": "a search for hops corrected by DFT", "settings": {"ion": "O", "by": "vacancy", "directions": 3}}, "method": {"name": "a search for hops corrected by DFT, for the crystal as relaxed in r²SCAN+U (U = 2.7 eV on Mo)", "program": "UPET 0.3.1, and the DFT code"}, "notes": ["The remaining notes are on the crystal's structure and ground state.", "The gap in r²SCAN+U may be too narrow, but a U on Mo or W can also open a gap in a crystal that is really a metal.", "r²SCAN+U can choose the wrong magnetic order, or give one to a crystal that really has none.", "A U can give moments to a compound with one d electron that really has none, as it does the metal SrVO₃, and VO₂, whose ions really pair."], "caution": "Some of these results are doubtful; see the notes after them.", "structure": {"cell": {"a": 7.211, "b": 11.551, "c": 5.152, "beta": 129.69}, "sites": [["La", "4e", 0, 0.1333, 0.25], ["Mo", "4e", 0, 0.5966, 0.25], ["O", "8f", 0.1381, 0.2986, 0.6446], ["O", "8f", 0.2298, 0.4655, 0.187]], "relaxed_in": "r²SCAN+U (U = 2.7 eV on Mo)", "starting_structure": "a calculated one from the Alexandria database"}, "ground_state": {"method": "r²SCAN+U", "program": "dft", "energy_above_hull_meV_per_atom": 10, "magnetic_order": "antiferromagnetic"}, "notes_on_the_results": {"notes": ["Those differ slightly, which adds to the error of any difference between the runs, and can by itself fail a check.", "No barrier is given for O by vacancies in all three directions, since what the learned potential takes for a saddle is, in DFT, lower than the place that it leads from, so the true saddle wasn't found. The search ran in the learned potential PET-OMat, in a supercell of 96 atoms that repeats every 10.3 Å, with the crystal's lattice held. The vacancy is made by removing O²⁻, against a uniform background charge. As the potential relaxes it in this supercell, without DFT, the vacancy is lowest at O1. It is 0.16 eV higher at O2. In r²SCAN+U, O2 is the lowest, and O1 is 0.10 eV higher. Energies are counted from the vacancy's lowest form, and the potential's values, in the same supercell, are in brackets. Those values and all of the potential's other figures below come from structures that the potential relaxed and DFT didn't. The potential's figures are counted from its own lowest form, which it puts 0.16 eV below the one that is lowest in r²SCAN+U. The vacancy's hops calculated in r²SCAN+U are one from O1 to O1, of 2.81 Å in the ac plane, with its saddle at 0.03 eV (0.42); one from O2 to O2, of 2.70 Å in the bc plane, at 0.50 eV (0.53); one from O2 to O1, of 2.81 Å, at 0.54 eV (0.72); one from O2 to O1, of 2.78 Å, at 0.64 eV (0.67); one from O2 to O2, of 2.68 Å, at 0.67 eV (0.94); one from O1 to O1, of 3.12 Å, at 0.78 eV (0.57); one from O1 to O1, of 3.01 Å, at 1.11 eV (0.87); one from O2 to O1, of 3.15 Å, at 1.22 eV (1.05). The potential's own energies, on structures that it relaxed and DFT didn't, give 0.67 eV in this supercell. Taken as they stand, DFT's give a path in all three directions at 0.78 eV. That figure fails a check, so it may be far off, and doesn't count as a value. In the supercell the potential has 0.53 eV for the saddle that limits its own easiest path, and on the same structures, with no atom moved, a second potential, MACE-MPA-0, has 0.34 eV.", "The remaining notes are on the crystal's structure and ground state.", "Learned potentials relaxed some other structures of this formula and put them higher, and DFT didn't calculate them, so one may still be lower.", "A U works against bonds between atoms of Mo or W, and favours moments in their place: in our tests with r²SCAN, it removed the pairs of MoO₂'s measured structure, and took the real La₂Mo₂O₇ from 9 to 67 meV per atom above the hull. Here such atoms have moments and lie near enough to bond, so those moments, the structure and any gap may be false, and the crystal may seem more stable than it is."]}, "run_times": {"this_calculation": ["The learned potential PET-OMat, relaxations and nudged elastic bands for a vacancy's hops, then single points of the smaller cell in MACE-MPA-0 (95 atoms, at least 9 paths, minima and saddles relaxed again with 191 atoms): 8.4 min on 16 vCPUs (AMD EPYC).", "The learned potential PET-OMat, finite-difference Hessian to precondition DFT's steps, 10 runs (95 atoms): 54 to 72 s each on 4 vCPUs, summing to 10 min.", "r²SCAN+U single point, 41 runs (95 atoms, 1 k-point, spin-polarised, charged cell): 18 s to 2.2 min each on 16 vCPUs, summing to 31 min.", "r²SCAN+U single point, 11 runs (95 atoms, 1 k-point, spin-polarised, charged cell): 82 s to 14 min each on 4 vCPUs, summing to 51 min.", "r²SCAN+U single point, 22 runs (95 atoms, 1 k-point, spin-polarised, charged cell): 80 s to 18 min each on 16 vCPUs, summing to 89 min.", "r²SCAN+U single point (95 atoms, 1 k-point, spin-polarised, charged cell): 10 s on one H100 GPU.", "Together these used 38 vCPU-hours and 10 s of an H100."]}}